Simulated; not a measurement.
{"formula": "MgRh2Se4", "space_group": "Fd-3m", "property": "orbital make-up of the electronic states", "method": {"name": "r²SCAN, with Löwdin's projections of the states", "program": "our DFT code", "known_error": "In our tests on 61 crystals, our DFT code and VASP agreed within 0.05 eV on a centre and 1 point on a share nine times in ten, but another choice of orbitals often changes a share by 10 to 60% of itself, and typically moves a centre by 0.1 eV, or by 0.3 for an early metal's d and 0.7 for a metal's p."}, "notes": ["Our DFT code projects the states on free atoms' orbitals, made orthogonal by Löwdin's method, and our own script averages over energy, so counts and shares are approximate.", "A shell's centre is the mean energy of the middle 80% of its filled states, over all its element's atoms, and its marks are the means around their 10% and 90% points. Its count includes its share of the bonds, so a formally empty shell has one too.", "Energies are from the valence-band top, and states are counted down to −12 eV, or −17 for Se 4p. A shell may have gaps between its marks, so its centre is a mean and needn't be a level. Weight in a distant band can pull a mark far out, and the centre too.", "The shares of the highest filled and the lowest empty state are means over any states that are degenerate with them. Those within 0.3 eV can differ, since a flatter band nearby can outweigh that state.", "The rest of the states lies in shells that aren't named, such as most elements' outer s, or in no orbital, as between the atoms. Most metals' empty p shells aren't projected on, so their neighbours' counts and shares take in part of that weight.", "These states are calculated without spin–orbit coupling, which would split Se 4p."], "structure": {"origin_choice": 2, "cell": {"a": 10.62}, "sites": [["Mg", "8a", 0.125, 0.125, 0.125], ["Rh", "16d", 0.5, 0.5, 0.5], ["Se", "32e", 0.2653, 0.2653, 0.2653]], "relaxed_in": "r²SCAN", "starting_structure": "a calculated one from the Alexandria database"}, "values": {"filled_shells": {"Rh 4d": {"electrons_per_atom": 7.9, "centre_eV": -2.21, "lower_mark_eV": -4.5, "upper_mark_eV": -0.6}, "Se 4p": {"electrons_per_atom": 4.6, "centre_eV": -3.11, "lower_mark_eV": -5.1, "upper_mark_eV": -0.6}}, "shares_within_0.3_eV_of_the_valence_band_top_percent": {"Se 4p": 62, "Rh 4d": 36, "the rest": 2}, "shares_within_0.3_eV_of_the_conduction_band_bottom_percent": {"Rh 4d": 47, "Se 4p": 32, "the rest": 20}, "shares_of_the_highest_filled_state_percent": {"Se 4p": 57, "Rh 4d": 41, "the rest": 2}, "shares_of_the_lowest_empty_state_percent": {"Rh 4d": 53, "Se 4p": 21, "the rest": 26}}, "ground_state": {"method": "r²SCAN", "program": "our DFT code", "energy_above_hull_meV_per_atom": 32, "magnetic_order": "none"}, "notes_on_the_results": {"notes": ["The remaining notes are on the crystal's structure and ground state.", "At its size, the gap in r²SCAN is typically 20 to 40% too narrow, by our tests, and can be under half the real one."]}, "run_times": {"this_property": ["Our DFT code, r²SCAN single point with density of states (14 atoms, 4×4×4 k-mesh, 9×9×9 k-mesh for the density of states): 13 s on 16 vCPUs (AMD EPYC)."]}}